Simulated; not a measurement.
{"formula": "VRuSb", "space_group": "F-43m", "property": "point defect", "of": {"defect": "C on Sb's site"}, "method": {"name": "HSE06 supercell at one k-point, with the atoms held where r²SCAN left them after a search in PBEsol, and corrected for its size", "program": "VASP 6.6.1, with our DFT code for the band gap and the permittivities, and pydefect 0.10.1 for the correction"}, "notes": ["Each charge's spin was chosen at a k-point that splits degenerate levels, and in PBEsol unless another came close there, so a higher one may be the true one. Only the nearest neighbours are listed, so longer bonds may be left out."], "caution": "Some of these results are doubtful; see the notes after them.", "structure": {"cell": {"a": 6.007}, "sites": [["V", "4a", 0, 0, 0], ["Ru", "4c", 0.25, 0.25, 0.25], ["Sb", "4b", 0.5, 0.5, 0.5]], "relaxed_in": "r²SCAN", "starting_structure": "a calculated one from the Materials Project"}, "values": {"host_band_gap_eV": 1.16}, "ground_state": {"method": "r²SCAN", "program": "our DFT code", "energy_above_hull_meV_per_atom": 14, "magnetic_order": "none"}, "notes_on_the_results": {"notes": ["Charges from +3 to −1 were calculated, in a supercell of 48 atoms whose images lie 10.4 Å apart. There, at one mean-value k-point, away from Γ, VASP relaxed 20 defect structures with PBEsol, and then, with r²SCAN, the best at each charge that the defect held. A relaxation stops, often at its first step in the second functional, once it is predicted to gain under 4 meV more in the first or 8 meV in the second, and that gain is counted. One that runs out of steps may have up to 50 meV left. The size correction (after Kumagai and Oba) uses a static permittivity of 49.", "VASP then ran HSE06 on three of the defect's structures and on the perfect cell, with the atoms held. Those are the states that were stable in r²SCAN or might become so, and the hybrid hasn't tested any other charge. The valence-band top is the perfect cell's highest level, moved by r²SCAN's step from its k-point to the true top, and the gap of 1.2 eV is HSE06's by our DFT code. These values leave out spin–orbit coupling, which narrows the ground state's gap by 0.03 eV.", "As the Fermi level rises through the gap, the defect's charge seems to go from +2 to +1, then −1. (+2/+1) isn't settled: at a charge of +1, a further electron may well be held like the one before it, but this method can't show by how much. (+1/−1) isn't settled: at a charge of +1, a further electron may well be held like the one before it, but this method can't show by how much. The charge of −1 may not be stable at all, since the state at a charge of 0 may lie lower.", "Counting from the valence-band top, the study from r²SCAN's energies, in the same gap, has (+2/−1) unsettled at 0.89 eV.", "At a charge of −1, it has 4 Ru at 2.34 to 2.38 Å and 6 V at 2.85 to 2.88 Å, where Sb had 4 Ru at 2.60 Å and 6 V at 3.00 Å. At a charge of +2, with three unpaired electrons, it has 4 Ru at 1.96 to 2.09 Å and 3 V at 2.58 Å, where Sb had 4 Ru at 2.60 Å and 6 V at 3.00 Å (of which 3 V are now 3.63 to 3.66 Å away), and lies 0.9 Å off the site, and one Ru atom has moved 1.5 Å towards the defect's site.", "At a charge of +2 the host's own atoms have taken moments in the hybrid, which the runs without spin lack. That can make it far too stable, so these levels and energies can't be trusted.", "These further numbers aren't settled. By HSE06's own states, at +2, +1 and −1, (+2/−1) lies 0.02 eV below the conduction-band bottom, and (+2/+1) lies 1.24 eV inside the conduction band.", "The remaining notes are on the crystal's structure and ground state.", "In r²SCAN, a gap as narrow as this crystal's is often half the real one, or less."], "on_the_method": {"known_error": "Only two deep acceptors' levels were checked, which were 0.06 and 0.13 eV deeper than measured."}}, "run_times": {"this_property": ["Our DFT code, r²SCAN single point (3 atoms, 6×6×6 k-mesh): 3 s on 4 vCPUs (AMD EPYC).", "Our DFT code, HSE06 single point with band energies (3 atoms, 7×7×7 k-mesh, bands at 7 k-points): 32 s on 16 vCPUs (AMD EPYC).", "Our DFT code, r²SCAN single point with band energies (3 atoms, 7×7×7 k-mesh, bands at 4 k-points): 3 s on 4 vCPUs (AMD EPYC).", "Our DFT code, r²SCAN DFPT Γ-point phonons, permittivity and Born charges with their ground state (3 atoms, 432 k-points, further k-points of its own for the field's response): 19 s on 4 vCPUs (AMD EPYC).", "pydefect, finite-size charge corrections, 21 runs: 1 to 3 s each on 4 vCPUs (AMD EPYC), summing to 45 s.", "Its runs, timed or not, include those on the perfect crystal, and the semilocal search for the defect's structures."]}}